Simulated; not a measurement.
{"series": "A molecule breaks one of a surface atom's bonds (the etchant: HF; the surface: α-cristobalite SiO₂(101) with 4.9 single silanols per nm²; the site: 1; the bond: to *CH₂ (a back bond); the atom's end groups: (CH₃)₃; the atom's bonds to the solid: 1; the added atom: Si through CH₂)", "what_changes": "the proton's relay", "about": "These values are gathered from the members' own records, and the series may have further members that aren't given here. A pair of members is compared in the methods that have both. The methods disagree on it if two put it in opposite orders, each by more than any stated margin, and it's otherwise too close to tell if one is within that margin. Signs are counted likewise. A percentage is null where the mean size is within the margin. Agreement between methods doesn't show that they're right.", "quantities": [{"quantity": "the barrier from the lowest earlier minimum on the surface to the saddle, in eV", "methods_and_checks": ["Plane-wave PAW DFT on slabs in VASP 6.6.1, with no zero-point terms. A learned potential proposed the structures, r²SCAN+rVV10 converged them, and any other method is a single point on those. Where 17 saddles from the same search were set against experiments, mostly for small molecules on silicon and metals, r²SCAN+rVV10's energy from the gas was off by 0.38 eV on average (70% of their mean size), and too low in 16. Against seven measured activation energies of eliminations from silanes, halodisilanes and germanes in the gas, r²SCAN+rVV10 with zero-point terms was off by 0.18 eV on average (8%), and missed our mark on the changes between like reactions (0.28 eV off, or about 100% of their mean size). On those molecules ωB97M-V (7%) and CCSD(T) (5%) met our marks. The highest step of one atom's removal didn't predict the measured activation energies of eight whole etches of Si and SiO₂, and missed our mark. Three of those, all by halogens or their atoms, had a stage for which no path to a stable product was found, and the other five were off by 0.8 eV on average (about 80%). These checks, and any counts of repeated searches, are from calculations in our DFT code, another code. The quickest 26 of 28 steps that were searched afresh in both codes had the same sort of outcome, though in one a search found only a part of the path. Their r²SCAN+rVV10 barriers and other energies differed by a mean 0.018 eV (under 2%), and by at most 0.05 eV but for two reaction energies (0.13 and 0.28 eV), whose searches probably found different products. The other 2 weren't compared. RPBE has no dispersion term, so can put a state that dispersion binds, as it does a large adsorbed molecule, far too high. The methods' agreement is therefore also counted without it. A value “on a cluster” is a hybrid's on the slab, corrected to the named method on a cluster that is cut from it, and so isn't independent of that hybrid's."], "members": [{"member": "H₂O", "r²SCAN+rVV10": 1.49, "CCSD(T) on a cluster": 1.88, "HSE06-D3(BJ)": 1.75, "rev-vdW-DF2": 1.51, "RPBE": 1.75, "ωB97M-V on a cluster": 1.73}, {"member": "NH₃", "note": "Only a part of the step has a saddle."}, {"member": "none", "r²SCAN+rVV10": 1.36, "CCSD(T) on a cluster": 1.67, "HSE06-D3(BJ)": 1.53, "rev-vdW-DF2": 1.3, "RPBE": 1.62, "ωB97M-V on a cluster": 1.48}], "agreement": {"margin": 0.03, "all methods but CCSD(T) on a cluster and RPBE and ωB97M-V on a cluster": {"on_each_member's_sign": {"agree": 2, "disagree": 0}, "on_each_pair's_order": {"agree": 1, "disagree": 0}}, "all methods": {"on_each_member's_sign": {"agree": 2, "disagree": 0}, "on_each_pair's_order": {"agree": 1, "disagree": 0}}, "HSE06-D3(BJ) against r²SCAN+rVV10": {"on_each_member's_sign": {"agree": 2, "disagree": 0}, "on_each_pair's_order": {"agree": 1, "disagree": 0}, "mean_difference": 0.215, "mean_absolute_difference_as_percent_of_the_mean_size": 15.1, "mean_absolute_difference_in_changes_between_members_as_percent_of_their_mean_size": 69.2}, "rev-vdW-DF2 against r²SCAN+rVV10": {"on_each_member's_sign": {"agree": 2, "disagree": 0}, "on_each_pair's_order": {"agree": 1, "disagree": 0}, "mean_difference": -0.02, "mean_absolute_difference_as_percent_of_the_mean_size": 2.8, "mean_absolute_difference_in_changes_between_members_as_percent_of_their_mean_size": 61.5}, "CCSD(T) on a cluster against r²SCAN+rVV10": {"on_each_member's_sign": {"agree": 2, "disagree": 0}, "on_each_pair's_order": {"agree": 1, "disagree": 0}, "mean_difference": 0.35, "mean_absolute_difference_as_percent_of_the_mean_size": 24.6, "mean_absolute_difference_in_changes_between_members_as_percent_of_their_mean_size": 61.5}, "RPBE against r²SCAN+rVV10": {"on_each_member's_sign": {"agree": 2, "disagree": 0}, "on_each_pair's_order": {"agree": 1, "disagree": 0}, "mean_difference": 0.26, "mean_absolute_difference_as_percent_of_the_mean_size": 18.2, "mean_absolute_difference_in_changes_between_members_as_percent_of_their_mean_size": 0.0}, "ωB97M-V on a cluster against r²SCAN+rVV10": {"on_each_member's_sign": {"agree": 2, "disagree": 0}, "on_each_pair's_order": {"agree": 1, "disagree": 0}, "mean_difference": 0.18, "mean_absolute_difference_as_percent_of_the_mean_size": 12.6, "mean_absolute_difference_in_changes_between_members_as_percent_of_their_mean_size": 92.3}}}, {"quantity": "the largest rise on the whole way from the reactants to the products, any desorption included, in eV", "methods_and_checks": ["Plane-wave PAW DFT on slabs in VASP 6.6.1, with no zero-point terms. A learned potential proposed the structures, r²SCAN+rVV10 converged them, and any other method is a single point on those. Where 17 saddles from the same search were set against experiments, mostly for small molecules on silicon and metals, r²SCAN+rVV10's energy from the gas was off by 0.38 eV on average (70% of their mean size), and too low in 16. Against seven measured activation energies of eliminations from silanes, halodisilanes and germanes in the gas, r²SCAN+rVV10 with zero-point terms was off by 0.18 eV on average (8%), and missed our mark on the changes between like reactions (0.28 eV off, or about 100% of their mean size). On those molecules ωB97M-V (7%) and CCSD(T) (5%) met our marks. The highest step of one atom's removal didn't predict the measured activation energies of eight whole etches of Si and SiO₂, and missed our mark. Three of those, all by halogens or their atoms, had a stage for which no path to a stable product was found, and the other five were off by 0.8 eV on average (about 80%). These checks, and any counts of repeated searches, are from calculations in our DFT code, another code. The quickest 26 of 28 steps that were searched afresh in both codes had the same sort of outcome, though in one a search found only a part of the path. Their r²SCAN+rVV10 barriers and other energies differed by a mean 0.018 eV (under 2%), and by at most 0.05 eV but for two reaction energies (0.13 and 0.28 eV), whose searches probably found different products. The other 2 weren't compared. RPBE has no dispersion term, so can put a state that dispersion binds, as it does a large adsorbed molecule, far too high. The methods' agreement is therefore also counted without it. A value “on a cluster” is a hybrid's on the slab, corrected to the named method on a cluster that is cut from it, and so isn't independent of that hybrid's."], "members": [{"member": "H₂O", "r²SCAN+rVV10": 1.49, "CCSD(T) on a cluster": 1.88, "HSE06-D3(BJ)": 1.75, "rev-vdW-DF2": 1.51, "RPBE": 1.75, "ωB97M-V on a cluster": 1.73}, {"member": "NH₃", "note": "Only a part of the step has a saddle."}, {"member": "none", "r²SCAN+rVV10": 1.36, "CCSD(T) on a cluster": 1.67, "HSE06-D3(BJ)": 1.53, "rev-vdW-DF2": 1.3, "RPBE": 1.62, "ωB97M-V on a cluster": 1.48}], "agreement": {"margin": 0.03, "all methods but CCSD(T) on a cluster and RPBE and ωB97M-V on a cluster": {"on_each_member's_sign": {"agree": 2, "disagree": 0}, "on_each_pair's_order": {"agree": 1, "disagree": 0}}, "all methods": {"on_each_member's_sign": {"agree": 2, "disagree": 0}, "on_each_pair's_order": {"agree": 1, "disagree": 0}}, "HSE06-D3(BJ) against r²SCAN+rVV10": {"on_each_member's_sign": {"agree": 2, "disagree": 0}, "on_each_pair's_order": {"agree": 1, "disagree": 0}, "mean_difference": 0.215, "mean_absolute_difference_as_percent_of_the_mean_size": 15.1, "mean_absolute_difference_in_changes_between_members_as_percent_of_their_mean_size": 69.2}, "rev-vdW-DF2 against r²SCAN+rVV10": {"on_each_member's_sign": {"agree": 2, "disagree": 0}, "on_each_pair's_order": {"agree": 1, "disagree": 0}, "mean_difference": -0.02, "mean_absolute_difference_as_percent_of_the_mean_size": 2.8, "mean_absolute_difference_in_changes_between_members_as_percent_of_their_mean_size": 61.5}, "CCSD(T) on a cluster against r²SCAN+rVV10": {"on_each_member's_sign": {"agree": 2, "disagree": 0}, "on_each_pair's_order": {"agree": 1, "disagree": 0}, "mean_difference": 0.35, "mean_absolute_difference_as_percent_of_the_mean_size": 24.6, "mean_absolute_difference_in_changes_between_members_as_percent_of_their_mean_size": 61.5}, "RPBE against r²SCAN+rVV10": {"on_each_member's_sign": {"agree": 2, "disagree": 0}, "on_each_pair's_order": {"agree": 1, "disagree": 0}, "mean_difference": 0.26, "mean_absolute_difference_as_percent_of_the_mean_size": 18.2, "mean_absolute_difference_in_changes_between_members_as_percent_of_their_mean_size": 0.0}, "ωB97M-V on a cluster against r²SCAN+rVV10": {"on_each_member's_sign": {"agree": 2, "disagree": 0}, "on_each_pair's_order": {"agree": 1, "disagree": 0}, "mean_difference": 0.18, "mean_absolute_difference_as_percent_of_the_mean_size": 12.6, "mean_absolute_difference_in_changes_between_members_as_percent_of_their_mean_size": 92.3}}}, {"quantity": "the saddle's energy from the gas, in eV", "methods_and_checks": ["Plane-wave PAW DFT on slabs in VASP 6.6.1, with no zero-point terms. A learned potential proposed the structures, r²SCAN+rVV10 converged them, and any other method is a single point on those. Where 17 saddles from the same search were set against experiments, mostly for small molecules on silicon and metals, r²SCAN+rVV10's energy from the gas was off by 0.38 eV on average (70% of their mean size), and too low in 16. Against seven measured activation energies of eliminations from silanes, halodisilanes and germanes in the gas, r²SCAN+rVV10 with zero-point terms was off by 0.18 eV on average (8%), and missed our mark on the changes between like reactions (0.28 eV off, or about 100% of their mean size). On those molecules ωB97M-V (7%) and CCSD(T) (5%) met our marks. The highest step of one atom's removal didn't predict the measured activation energies of eight whole etches of Si and SiO₂, and missed our mark. Three of those, all by halogens or their atoms, had a stage for which no path to a stable product was found, and the other five were off by 0.8 eV on average (about 80%). These checks, and any counts of repeated searches, are from calculations in our DFT code, another code. The quickest 26 of 28 steps that were searched afresh in both codes had the same sort of outcome, though in one a search found only a part of the path. Their r²SCAN+rVV10 barriers and other energies differed by a mean 0.018 eV (under 2%), and by at most 0.05 eV but for two reaction energies (0.13 and 0.28 eV), whose searches probably found different products. The other 2 weren't compared. RPBE has no dispersion term, so can put a state that dispersion binds, as it does a large adsorbed molecule, far too high. The methods' agreement is therefore also counted without it. A value “on a cluster” is a hybrid's on the slab, corrected to the named method on a cluster that is cut from it, and so isn't independent of that hybrid's."], "members": [{"member": "H₂O", "r²SCAN+rVV10": 0.03, "CCSD(T) on a cluster": 0.62, "HSE06-D3(BJ)": 0.39, "rev-vdW-DF2": 0.14, "RPBE": 0.91, "ωB97M-V on a cluster": 0.43}, {"member": "NH₃", "note": "Only a part of the step has a saddle."}, {"member": "none", "r²SCAN+rVV10": 0.69, "CCSD(T) on a cluster": 1.06, "HSE06-D3(BJ)": 0.91, "rev-vdW-DF2": 0.67, "RPBE": 1.18, "ωB97M-V on a cluster": 0.86}], "agreement": {"margin": 0.03, "all methods but CCSD(T) on a cluster and RPBE and ωB97M-V on a cluster": {"on_each_member's_sign": {"agree": 1, "disagree": 0, "too_close_to_tell": 1}, "on_each_pair's_order": {"agree": 1, "disagree": 0}}, "all methods": {"on_each_member's_sign": {"agree": 1, "disagree": 0, "too_close_to_tell": 1}, "on_each_pair's_order": {"agree": 1, "disagree": 0}}, "HSE06-D3(BJ) against r²SCAN+rVV10": {"on_each_member's_sign": {"agree": 1, "disagree": 0, "too_close_to_tell": 1}, "on_each_pair's_order": {"agree": 1, "disagree": 0}, "mean_difference": 0.29, "mean_absolute_difference_as_percent_of_the_mean_size": 80.6, "mean_absolute_difference_in_changes_between_members_as_percent_of_their_mean_size": 21.2}, "rev-vdW-DF2 against r²SCAN+rVV10": {"on_each_member's_sign": {"agree": 1, "disagree": 0, "too_close_to_tell": 1}, "on_each_pair's_order": {"agree": 1, "disagree": 0}, "mean_difference": 0.045, "mean_absolute_difference_as_percent_of_the_mean_size": 18.1, "mean_absolute_difference_in_changes_between_members_as_percent_of_their_mean_size": 19.7}, "CCSD(T) on a cluster against r²SCAN+rVV10": {"on_each_member's_sign": {"agree": 1, "disagree": 0, "too_close_to_tell": 1}, "on_each_pair's_order": {"agree": 1, "disagree": 0}, "mean_difference": 0.48, "mean_absolute_difference_as_percent_of_the_mean_size": 133.3, "mean_absolute_difference_in_changes_between_members_as_percent_of_their_mean_size": 33.3}, "RPBE against r²SCAN+rVV10": {"on_each_member's_sign": {"agree": 1, "disagree": 0, "too_close_to_tell": 1}, "on_each_pair's_order": {"agree": 1, "disagree": 0}, "mean_difference": 0.685, "mean_absolute_difference_as_percent_of_the_mean_size": 190.3, "mean_absolute_difference_in_changes_between_members_as_percent_of_their_mean_size": 59.1}, "ωB97M-V on a cluster against r²SCAN+rVV10": {"on_each_member's_sign": {"agree": 1, "disagree": 0, "too_close_to_tell": 1}, "on_each_pair's_order": {"agree": 1, "disagree": 0}, "mean_difference": 0.285, "mean_absolute_difference_as_percent_of_the_mean_size": 79.2, "mean_absolute_difference_in_changes_between_members_as_percent_of_their_mean_size": 34.8}}}, {"quantity": "the adsorption energy, in eV", "methods_and_checks": ["Plane-wave PAW DFT on slabs in VASP 6.6.1, with no zero-point terms. A learned potential proposed the structures, r²SCAN+rVV10 converged them, and any other method is a single point on those. Where 17 saddles from the same search were set against experiments, mostly for small molecules on silicon and metals, r²SCAN+rVV10's energy from the gas was off by 0.38 eV on average (70% of their mean size), and too low in 16. Against seven measured activation energies of eliminations from silanes, halodisilanes and germanes in the gas, r²SCAN+rVV10 with zero-point terms was off by 0.18 eV on average (8%), and missed our mark on the changes between like reactions (0.28 eV off, or about 100% of their mean size). On those molecules ωB97M-V (7%) and CCSD(T) (5%) met our marks. The highest step of one atom's removal didn't predict the measured activation energies of eight whole etches of Si and SiO₂, and missed our mark. Three of those, all by halogens or their atoms, had a stage for which no path to a stable product was found, and the other five were off by 0.8 eV on average (about 80%). These checks, and any counts of repeated searches, are from calculations in our DFT code, another code. The quickest 26 of 28 steps that were searched afresh in both codes had the same sort of outcome, though in one a search found only a part of the path. Their r²SCAN+rVV10 barriers and other energies differed by a mean 0.018 eV (under 2%), and by at most 0.05 eV but for two reaction energies (0.13 and 0.28 eV), whose searches probably found different products. The other 2 weren't compared. RPBE has no dispersion term, so can put a state that dispersion binds, as it does a large adsorbed molecule, far too high. The methods' agreement is therefore also counted without it. A value “on a cluster” is a hybrid's on the slab, corrected to the named method on a cluster that is cut from it, and so isn't independent of that hybrid's."], "members": [{"member": "H₂O", "r²SCAN+rVV10": -1.46, "CCSD(T) on a cluster": -1.26, "HSE06-D3(BJ)": -1.36, "rev-vdW-DF2": -1.37, "RPBE": -0.84, "ωB97M-V on a cluster": -1.31}, {"member": "NH₃", "note": "Its own record lists a doubt.", "r²SCAN+rVV10": -1.63, "CCSD(T) on a cluster": -1.38, "HSE06-D3(BJ)": -1.55, "rev-vdW-DF2": -1.59, "RPBE": -1.03, "ωB97M-V on a cluster": -1.46}, {"member": "none", "r²SCAN+rVV10": -0.67, "CCSD(T) on a cluster": -0.61, "HSE06-D3(BJ)": -0.62, "rev-vdW-DF2": -0.63, "RPBE": -0.44, "ωB97M-V on a cluster": -0.62}], "agreement": {"margin": 0.03, "all methods but CCSD(T) on a cluster and RPBE and ωB97M-V on a cluster": {"on_each_member's_sign": {"agree": 3, "disagree": 0}, "on_each_pair's_order": {"agree": 3, "disagree": 0}}, "all methods": {"on_each_member's_sign": {"agree": 3, "disagree": 0}, "on_each_pair's_order": {"agree": 3, "disagree": 0}}, "HSE06-D3(BJ) against r²SCAN+rVV10": {"on_each_member's_sign": {"agree": 3, "disagree": 0}, "on_each_pair's_order": {"agree": 3, "disagree": 0}, "mean_difference": 0.0767, "mean_absolute_difference_as_percent_of_the_mean_size": 6.1, "mean_absolute_difference_in_changes_between_members_as_percent_of_their_mean_size": 5.2}, "rev-vdW-DF2 against r²SCAN+rVV10": {"on_each_member's_sign": {"agree": 3, "disagree": 0}, "on_each_pair's_order": {"agree": 3, "disagree": 0}, "mean_difference": 0.0567, "mean_absolute_difference_as_percent_of_the_mean_size": 4.5, "mean_absolute_difference_in_changes_between_members_as_percent_of_their_mean_size": 5.2}, "CCSD(T) on a cluster against r²SCAN+rVV10": {"on_each_member's_sign": {"agree": 3, "disagree": 0}, "on_each_pair's_order": {"agree": 3, "disagree": 0}, "mean_difference": 0.17, "mean_absolute_difference_as_percent_of_the_mean_size": 13.6, "mean_absolute_difference_in_changes_between_members_as_percent_of_their_mean_size": 19.8}, "RPBE against r²SCAN+rVV10": {"on_each_member's_sign": {"agree": 3, "disagree": 0}, "on_each_pair's_order": {"agree": 3, "disagree": 0}, "mean_difference": 0.483, "mean_absolute_difference_as_percent_of_the_mean_size": 38.6, "mean_absolute_difference_in_changes_between_members_as_percent_of_their_mean_size": 40.6}, "ωB97M-V on a cluster against r²SCAN+rVV10": {"on_each_member's_sign": {"agree": 3, "disagree": 0}, "on_each_pair's_order": {"agree": 3, "disagree": 0}, "mean_difference": 0.123, "mean_absolute_difference_as_percent_of_the_mean_size": 9.8, "mean_absolute_difference_in_changes_between_members_as_percent_of_their_mean_size": 12.5}}}, {"quantity": "the reaction energy, in eV", "methods_and_checks": ["Plane-wave PAW DFT on slabs in VASP 6.6.1, with no zero-point terms. A learned potential proposed the structures, r²SCAN+rVV10 converged them, and any other method is a single point on those. Where 17 saddles from the same search were set against experiments, mostly for small molecules on silicon and metals, r²SCAN+rVV10's energy from the gas was off by 0.38 eV on average (70% of their mean size), and too low in 16. Against seven measured activation energies of eliminations from silanes, halodisilanes and germanes in the gas, r²SCAN+rVV10 with zero-point terms was off by 0.18 eV on average (8%), and missed our mark on the changes between like reactions (0.28 eV off, or about 100% of their mean size). On those molecules ωB97M-V (7%) and CCSD(T) (5%) met our marks. The highest step of one atom's removal didn't predict the measured activation energies of eight whole etches of Si and SiO₂, and missed our mark. Three of those, all by halogens or their atoms, had a stage for which no path to a stable product was found, and the other five were off by 0.8 eV on average (about 80%). These checks, and any counts of repeated searches, are from calculations in our DFT code, another code. The quickest 26 of 28 steps that were searched afresh in both codes had the same sort of outcome, though in one a search found only a part of the path. Their r²SCAN+rVV10 barriers and other energies differed by a mean 0.018 eV (under 2%), and by at most 0.05 eV but for two reaction energies (0.13 and 0.28 eV), whose searches probably found different products. The other 2 weren't compared. RPBE has no dispersion term, so can put a state that dispersion binds, as it does a large adsorbed molecule, far too high. The methods' agreement is therefore also counted without it. A value “on a cluster” is a hybrid's on the slab, corrected to the named method on a cluster that is cut from it, and so isn't independent of that hybrid's. A relay comes back unchanged, so it can't change this energy. Any differences here only show which forms of the surface and the product each case's search found."], "members": [{"member": "H₂O", "r²SCAN+rVV10": -1.37, "CCSD(T) on a cluster": -1.23, "HSE06-D3(BJ)": -1.14, "rev-vdW-DF2": -1.26, "RPBE": -1.73, "ωB97M-V on a cluster": -1.25}, {"member": "NH₃", "note": "Its own record lists a doubt. It's to the lowest product found. The path's own is -1.31 eV in r²SCAN+rVV10.", "r²SCAN+rVV10": -1.37, "HSE06-D3(BJ)": -1.15, "rev-vdW-DF2": -1.26, "RPBE": -1.72}, {"member": "none", "note": "It's to the lowest product found. The path's own is -1.29 eV in r²SCAN+rVV10.", "r²SCAN+rVV10": -1.37, "HSE06-D3(BJ)": -1.15, "rev-vdW-DF2": -1.26, "RPBE": -1.73}], "agreement": {"margin": 0.03, "all methods but CCSD(T) on a cluster and RPBE and ωB97M-V on a cluster": {"on_each_member's_sign": {"agree": 3, "disagree": 0}, "on_each_pair's_order": {"agree": 0, "disagree": 0, "too_close_to_tell": 3}}, "all methods": {"on_each_member's_sign": {"agree": 3, "disagree": 0}, "on_each_pair's_order": {"agree": 0, "disagree": 0, "too_close_to_tell": 3}}, "HSE06-D3(BJ) against r²SCAN+rVV10": {"on_each_member's_sign": {"agree": 3, "disagree": 0}, "on_each_pair's_order": {"agree": 0, "disagree": 0, "too_close_to_tell": 3}, "mean_difference": 0.223, "mean_absolute_difference_as_percent_of_the_mean_size": 16.3, "mean_absolute_difference_in_changes_between_members_as_percent_of_their_mean_size": null}, "rev-vdW-DF2 against r²SCAN+rVV10": {"on_each_member's_sign": {"agree": 3, "disagree": 0}, "on_each_pair's_order": {"agree": 0, "disagree": 0, "too_close_to_tell": 3}, "mean_difference": 0.11, "mean_absolute_difference_as_percent_of_the_mean_size": 8.0, "mean_absolute_difference_in_changes_between_members_as_percent_of_their_mean_size": null}, "RPBE against r²SCAN+rVV10": {"on_each_member's_sign": {"agree": 3, "disagree": 0}, "on_each_pair's_order": {"agree": 0, "disagree": 0, "too_close_to_tell": 3}, "mean_difference": -0.357, "mean_absolute_difference_as_percent_of_the_mean_size": 26.0, "mean_absolute_difference_in_changes_between_members_as_percent_of_their_mean_size": null}}}]}